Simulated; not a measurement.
{"formula": "CsHg2F5", "space_group": "Immm", "property": "relaxed structure and formation energy", "method": {"name": "r²SCAN", "program": "our DFT code", "known_error": "On oxides and halides in our tests, it missed measured formation enthalpies by 0.07 eV per atom and volumes by 1% on average. Its competing phases and elements may have used any of our builds. Put on one zero, their energies agreed within 0.13 meV per atom in nine of ten, but about one magnetic run in fifty ended in another state."}, "notes": ["A learned potential took the relaxation's first steps, and DFT finished it. No distortion of lower symmetry was looked for, except any that an order of spins or orbitals brings, so the crystal may be unstable against one.", "The values with spin–orbit coupling rest on a further run, with no atom moved. All the others leave it out. In our tests on six compounds, our DFT code and VASP differed by 0.01 eV per atom on average in the coupling's effect on the formation energy.", "The hull is built from a list of measured and predicted phases of these elements, in the same method. Most of those were relaxed by a learned potential and then loosely by DFT, which in a few left the potential's cell as it was.", "A label such as F1 counts that element's sites, in the structure's order.", "The formation energy is relative to bcc Cs, solid Hg and F₂ molecules.", "The gap of a halide in r²SCAN is typically 25 to 35% too narrow, by our tests.", "With spin–orbit coupling a gap in r²SCAN is usually too narrow, so it needn't be nearer the real one than the gap without."], "values": {"formation_energy_eV_per_atom": -1.956, "energy_above_hull_meV_per_atom": 26, "cohesive_energy_eV_per_atom": 2.71, "band_gap_eV": 2.01, "gap_is_direct": false, "least_direct_gap_eV": 2.41, "density_g_per_cm3": 7.73, "volume_Å3_per_atom": 16.89, "magnetic_order": "none", "formation_energy_with_spin_orbit_eV_per_atom": -1.941, "band_gap_with_spin_orbit_eV": 1.85, "least_direct_gap_with_spin_orbit_eV": 2.23, "dimensions_of_bonding": 3, "is_polar": false, "nearest_neighbours_Å": {"Hg–F": 2.26, "Cs–F": 2.98}, "neighbours": {"Cs": "10 F (2 at 2.98 and 8 at 3.10 Å)", "Hg": "7 F (1 at 2.26, 2 at 2.35 and 4 at 2.41 Å)", "F1": "2 Hg at 2.26 Å (180° apart) and 2 Cs at 2.98 Å", "F2": "3 Hg (1 at 2.35 and 2 at 2.41 Å) and 2 Cs at 3.10 Å"}, "shortest_distances_of_other_pairs_Å": {"Cs–Cs": 3.73, "Hg–Hg": 3.73, "Cs–Hg": 3.74}, "lowest_mixture_of_other_formulas": [{"formula": "CsHgF3", "space_group": "Pm-3m", "share_of_atoms": 0.625, "formation_energy_eV_per_atom": -2.203, "structure_is_from": "the Materials Project"}, {"formula": "HgF2", "space_group": "Fm-3m", "share_of_atoms": 0.375, "formation_energy_eV_per_atom": -1.614, "structure_is_from": "the Materials Project"}], "energy_above_that_mixture_meV_per_atom": 26}, "structure": {"cell": {"a": 3.733, "b": 5.961, "c": 12.148}, "sites": [["Cs", "2a", 0, 0, 0], ["Hg", "4j", 0.5, 0, 0.3139], ["F", "2d", 0.5, 0, 0.5], ["F", "8l", 0, 0.2528, 0.3363]], "relaxed_in": "r²SCAN", "before_relaxation": {"source": "a calculated one from the Alexandria database", "space_group": "Immm", "cell": {"a": 3.795, "b": 6.057, "c": 12.426}, "sites": [["Cs", "2a", 0, 0, 0], ["Hg", "4j", 0.5, 0, 0.3145], ["F", "2d", 0.5, 0, 0.5], ["F", "8l", 0, 0.2536, 0.3362]]}}, "notes_on_the_results": {"notes": ["Through its 7 F, Hg shares edges with 6 Hg, and a corner with 1 Hg. That count leaves out Cs.", "Another structure of this formula, one from Alexandria in space group Cmcm, lies 29 meV per atom above the crystal.", "No moments survive from a start with parallel spins.", "The band gap is indirect, from the zone-boundary point k = (0, 0, 1) to Γ. The least direct gap lies at Γ. Here k is in the reciprocal axes of the conventional cell."]}, "run_times": {"relaxation_and_ground_state": ["The learned potential PET-MAD, first guess at the structure, which DFT may not use (8 atoms): 12 s on 4 vCPUs (AMD EPYC).", "Our DFT code, r²SCAN single point, 2 runs (8 atoms): 5 s (48 k-points) and 10 s (64 k-points, spin-polarised) on 4 vCPUs (Intel Xeon).", "Our DFT code, r²SCAN relaxation (8 atoms, 64 k-points, 6 steps): 13 s on 4 vCPUs (Intel Xeon).", "Our DFT code, r²SCAN relaxation (8 atoms, 320 k-points, 2 steps): 5 s on 16 vCPUs (Intel Xeon).", "Our DFT code, r²SCAN single point with band energies, 2 runs (8 atoms, 64 k-points): 6 s (bands at 8 k-points) and 8 s (bands at 96 k-points) on 4 vCPUs (Intel Xeon).", "Our DFT code, r²SCAN+SOC single point with band energies (8 atoms, 48 k-points, bands at 11 k-points): 12 s on 4 vCPUs (Intel Xeon).", "Our DFT code, r²SCAN+SOC single point with band energies (8 atoms, 48 k-points, with a search for the band edges over many further k-points): 17 s on 16 vCPUs (Intel Xeon).", "Together these used 10 vCPU-minutes."]}}